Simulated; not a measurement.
{"formula": "YCu4Zn", "space_group": "F-43m", "property": "optical response and colour of a metal", "method": {"name": "r²SCAN", "program": "dft", "known_error": "In our tests on 21 metals, its reflectance near 633 nm missed the measured one by 4 percentage points in the median, but by 19 to 28 in copper, TiN and AuAl₂, and in an earlier test by 38 in VN."}, "notes": ["The spectrum is that of independent particles, without local fields or spin–orbit coupling. The free electrons' damping isn't calculated, but taken as 0.1 eV. The transitions between bands are smeared by 0.1 eV, and their lifetimes, which would smooth peaks and dips, are left out.", "A reflectance is a flat surface's at normal incidence, and the colour is that of its mirror reflection in daylight. They and ε are means over polarisations. The film is free-standing and has that mean ε, and the sunlight is AM1.5G. The sphere is far smaller than the wavelength, and a value for a range is a mean over photon energy.", "r²SCAN puts the filled d bands of Cu too high, so any transitions from them begin too low, in a true metal by some tenths of an eV.", "The lowest plasmon is taken as the first energy at which ε₁ rises through zero with an ε₂ under 2, or under 5 if that zero is sharp. The strongest peak of energy loss can lie far higher. Over 8 eV ε₁ often grazes zero, so the plasmon can be many eV wide, and another zero could have counted. Its energy hasn't been tested against measurement."], "values": {"unscreened_plasma_energy_of_free_electrons_eV": 4.67, "lowest_plasmon_eV": 13.1, "interband_onset_eV": null, "reflectance_percent": {"450 nm": 53, "550 nm": 65, "633 nm": 69, "650 nm": 68}, "permittivity_at_633_nm": {"ε1": -13, "ε2": 30}, "interband_ε2": {"0.5 eV": 51, "0.75 eV": 40, "1 eV": 30, "1.25 eV": 29, "1.5 eV": 28, "2 eV": 27, "3 eV": 11, "5 eV": 6.2}, "plasmonic_quality_−ε1/ε2_at_633_nm": 0.44, "colour_CIELAB": {"L*": 84, "a*": 1, "b*": 10, "C*": 10}, "sunlight_absorbed_by_an_opaque_piece_percent": 38, "daylight_through_a_10_nm_film_percent": 23, "absorption_of_a_small_sphere_in_water_um2_per_um3": {"400 to 700 nm": 17, "700 to 1350 nm": 4.5}, "mean_interband_ε2_from_800_to_2500_nm": 33}, "structure": {"cell": {"a": 7.037}, "sites": [["Y", "4a", 0, 0, 0], ["Cu", "16e", 0.6237, 0.6237, 0.6237], ["Zn", "4c", 0.25, 0.25, 0.25]], "relaxed_in": "r²SCAN", "starting_structure": "a calculated one from the Alexandria database"}, "ground_state": {"method": "r²SCAN", "program": "dft", "energy_above_hull_meV_per_atom": 14, "magnetic_order": "none"}, "notes_on_the_results": {"notes": ["The mean ε₁ first rises through zero at 1.15 eV, but with an ε₂ of 30 that is too damped to count as a plasmon. The lowest zero that is sharp, or has little loss, is the plasmon at 13.10 eV.", "Up to 8 eV, the mean ε₂ of the transitions between bands has local peaks of 53 at 0.5 eV and 35 at 1.8 eV. It is already over 1 at 0.3 eV, the lowest energy that is looked at, so no onset is given. A clear window, in which it stays under 1 just above the plasmon, is looked for only where the plasmon lies under 5 eV.", "The absorption of a small sphere of it in water has no strong, clear peak between 0.5 and 5 eV, but rises to 78 μm² per μm³ by 5 eV. The sphere's plasmon needs ε₁ near −3.5 and a small ε₂."]}, "run_times": {"this_property": ["r²SCAN single point with independent-particle optics (6 atoms, 9×9×9 k-mesh, 33 empty bands, k·p interpolation between the k-points): 4.8 min on 4 vCPUs (AMD EPYC)."]}}